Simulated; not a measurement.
{"formula": "ScCo4Ga3", "space_group": "P4/mmm", "property": "magnetic ground state among collinear orders", "method": {"name": "r²SCAN", "program": "dft", "known_error": "On metals of V to Ni other than oxides and halides in our tests, it told rightly whether a magnet has a net moment or is an antiferromagnet in 82 of 96, made strong magnets' net moments 14% too large on average, and gave moments to 13 of 22 that have no magnetic order. Its competing phases and elements may have used any of our builds. Put on one zero, their energies agreed within 0.13 meV per atom in nine of ten, but about one magnetic run in fifty ended in another state."}, "notes": ["The moments are spins alone, and a site's is that within a sphere whose radius is about 0.4 of its atom's shortest bond.", "r²SCAN puts the magnetic metals Cr, Fe and Co too low in energy beside many of their compounds, so one that has been made can seem unstable, most of all where that element is among its competing phases.", "Plain r²SCAN's moments in the antiferromagnetic metals that we tested were about right where the measured ones are large, but 1 to 2 μB too high where those are about 2 μB or less. Plain r²SCAN also gives moments, small or large, to many metals that have no magnetic order."], "caution": "Some of these results are doubtful; see the notes after them.", "values": {"magnetic_order": "antiferromagnetic", "kind_of_order_is_decided_in_this_method": true, "net_moment_μB_per_formula_unit": 0.0, "site_moments_μB": {"Co": [0.89, -0.89]}, "list_of_orders": [{"order": "the ground state's order (spins opposed in all of the Co–Co pairs at 2.69 Å, none at 2.94 Å and all at 3.08 Å)", "energy_meV_per_magnetic_atom": -57}, {"order": "spins opposed in all of the Co–Co pairs at 2.69 Å, none at 2.94 Å and none at 3.08 Å", "energy_meV_per_magnetic_atom": -36}, {"order": "spins opposed in none of the Co–Co pairs at 2.69 Å, none at 2.94 Å and all at 3.08 Å (0.7 μB on Co)", "energy_meV_per_magnetic_atom": -12.5}, {"order": "spins opposed in none of the Co–Co pairs at 2.69 Å, all at 2.94 Å and none at 3.08 Å", "energy_meV_per_magnetic_atom": -4.7}, {"order": "parallel spins (0.4 μB on Co)", "energy_meV_per_magnetic_atom": 0}]}, "structure": {"cell": {"a": 4.157, "c": 5.773}, "sites": [["Sc", "1a", 0, 0, 0], ["Co", "4i", 0, 0.5, 0.2669], ["Ga", "1b", 0, 0, 0.5], ["Ga", "1c", 0.5, 0.5, 0], ["Ga", "1d", 0.5, 0.5, 0.5]], "relaxed_in": "r²SCAN", "starting_structure": "a calculated one from the Alexandria database"}, "ground_state": {"method": "r²SCAN", "program": "dft", "energy_above_hull_meV_per_atom": 35}, "notes_on_the_results": {"notes": ["By their coarse meshes of k-points, the list's energies can be several meV off.", "Spins are opposed in all of the Co–Co pairs at 2.69 Å and in none at 2.94 Å. The spins form alternating (001) layers, 2.7 to 3.1 Å apart.", "This is the lowest state found from 21 collinear starts. The list's distances and energies, per Co, are from rougher runs with fewer k-points, on one structure close to the final one. With the two compared states relaxed and with the full k-points, this state lies 50 meV per Co below parallel spins."]}}